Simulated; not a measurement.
{"title": "Selective deposition: binding and first reactions of SiMe₃(OMe) [methoxytrimethylsilane] on amorphous Si₃N₄ with 4.3 NH₂ and 4.3 NH per nm²", "notation": "A star marks what is bound to the surface. Me is methyl and OMe is methoxo.", "series": [{"series": "Selective deposition: SiMe₃(OMe) [methoxytrimethylsilane] on each surface", "what_changes": "the surface"}, {"series": "Selective deposition: each inhibitor on amorphous Si₃N₄ with 4.3 NH₂ and 4.3 NH per nm²", "what_changes": "the inhibitor"}], "method": {"slab": "The slab was cut from a glass that learned NEP potentials quenched from the melt, and that r²SCAN+rVV10 relaxed to zero stress. Its lower part is held, and the cut bonds there are capped with H. The learned PET-MAD-S 1.6 annealed both the glass and the slab's top, and r²SCAN+rVV10 then chose among several forms. For this record DFT relaxed all but the 39 held atoms of the slab's 105 (Si₃₁N₄₆H₂₈), in a periodic cell of 10.73 by 10.87 Å at 87° (1.16 nm²) that is 30 Å high.", "dft": "Plane-wave PAW DFT, with a cutoff of 540 eV (around which the plane waves fade out), the Γ point alone, Gaussian smearing of 0.01 eV and a dipole correction. Each gas is one molecule in a box, at the same cutoff. Structures were converged on r²SCAN+rVV10's own forces, to 0.03 eV/Å unless a doubt says otherwise, by our optimiser, in which a learned potential only chooses the next point. Each energy is then a single point with a search for lower electronic states, magnetic ones included. The values in HSE06-D3(BJ), optB88-vdW, rev-vdW-DF2 and ωB97M-V are such single points on r²SCAN+rVV10's structures, and not those methods' own minima or saddles.", "search_for_poses": "Poses of the whole molecule were proposed by the learned potential PET-MAD-S 1.6.0 and another learned potential, from 240 starts and by brief heating. DFT relaxed 7 of the lowest. The bound state is the lowest that stayed whole, of those and of the reactions' own starts, and a lower one may exist.", "search_for_reactions": "The sorts of reaction were chosen by rule, from the molecule's groups and the face's sites. Each was searched with the potential PET-MAD (PET-MAD-S 1.6, learned from r²SCAN without spin), with D3(BJ) added, from many docked starts at a few sites of each kind and from the lowest poses, by climbing from half-made bonds and by driving them. A second search with a learned potential proposed further paths. DFT followed the likeliest paths of the likeliest sorts, going by their tops and by how firmly their products are held. A product is its own path's, and a lower one may lie at another site. A saddle has a negative curvature in DFT, and was followed down on both sides. No barrier was searched for between the gas, the bound state and a path's own start. A lower path, or another reaction altogether, may exist.", "warnings": "The optimiser's points go through the program's interface for dynamics, which can warn of a trajectory's energy whenever the search jumps to an unrelated structure. A real change of electronic state at a given structure shows against its single point, and is then listed as a doubt.", "states": "All of these are r²SCAN+rVV10's, unless a key names another method. An atom's number is its place in the cell, and a bonded neighbour is any atom within about 1.3 times the sum of the covalent radii, which at a saddle can be a mere contact. Energies count from the surface before the step, with any arriving gas far away. An imaginary wavenumber is from DFT's curvature along a direction that the optimiser's model gave, so its size is a lower limit. A slab's gap and edges are those of the whole thin slab at its k-points, surface states and underside included, so they aren't the material's own. Where a molecule has no bound empty level, its LUMO is a state of its box. The dipole is the whole cell's, and is positive where its positive end is on top. Lists of vibrations hold the other atoms still, and so can give a smaller imaginary one. Positions are those of the molecule and the atoms that hold it, with the vacuum along +z."}, "known_errors": ["This method's transition states missed our check against measurements: r²SCAN+rVV10 put 18 of 19, mostly of small molecules on silicon and metals, lower against the gas than experiments do, and was off by 0.38 eV on average (76% of their mean size, or 3.7 decades in a rate at 250 °C), and rev-vdW-DF2 by 0.30 eV (59%). A second check judged r²SCAN+rVV10's mean errors by pass marks that we fixed beforehand. Its measurements are mostly of small molecules, and its desorptions mostly of weakly bound ones, near 200 K. The 55 free-energy barriers to desorption from metals were 22% off, mostly too high, which passes, but is no better than guessing one value for all (rev-vdW-DF2 was 30% off, mostly too low, and misses). Without Au and Ag r²SCAN+rVV10's error is 32%, which would miss. The 31 on bare oxides and graphite were 18% off, which passes (rev-vdW-DF2 was 29% off, and misses). The 20 prefactors of desorption were 1.5 decades off, mostly too high, which only just passes, but is no better than guessing one value for all. The 16 free-energy barriers to a first reaction on metals were 26% off, mostly too low, which misses (rev-vdW-DF2 was 26% off, mostly too low, and misses). The 14 free-energy barriers to a layer's decomposition on metals were 51% off, mostly too high, which misses, and is no better than guessing one value for all (rev-vdW-DF2 was 50% off, and misses). The worst was four times too high, in a perfect layer that left its fragments no free site, and 3 more layers gave no value. The 10 chances that a precursor reacts at a collision were 4.2 decades off, too high in 8, which misses, and is no better than guessing one value for all (rev-vdW-DF2 was 4.0 decades off, too high in 8, and misses). About half of those references are our estimates from the dose that saturates a face, whereas the calculation is for its best site. The 12 chances that H₂ or CH₄ reacts at a collision with a metal were 1.6 decades off, too high in 12, which passes (rev-vdW-DF2 was 1.0 decades off, too high in 10, and passes). The 43 full layers' densities were 27% off, which misses. On metals the outcome was right for 42 of 43 molecules that react on heating, and 18 of 27 that leave whole, which misses. Another 5 of its slowest cases hadn't ended. No rate was checked for a precursor of Mo, Ru or Hf, on a native oxide, or for any precursor on a layer.", "In r²SCAN+rVV10, 39 bound states moved by 0.02 eV on average (1% of the binding), and by 0.2 eV at most. The tops of 34 fastest reactions moved by 0.11 eV (11% of the barrier): four were lower by 0.1 to 0.5 eV, and three were higher, the worst by 0.8 and 1.2 eV. Once a slower reaction's top fell by 0.5 eV, which made it the fastest. Both searches share their potentials and their rules for sites, so they can miss the same path.", "Outside the rates, energies are electronic ones, extrapolated to no smearing, with no zero-point, thermal or entropy terms and no spin–orbit coupling. They hold for this slab and coverage, and the slab's size wasn't varied for this case.", "The face is one ideal slab, without steps, defects or impurities other than any that its description names, and it carries one such molecule in each cell.", "These are calculated steps on ideal slabs, and no forecast of whether or where a film grows, even where the methods agree. A rule that we built on such steps called 22 of 50 published cases of selective deposition rightly (44%), where always saying “no selectivity” gets 25.", "The Si₃N₄ slab isn't in its lowest form. The values here count from the slab as it was prepared, unless they say otherwise."], "doubts": ["This is one patch of 1.2 nm² of one glass, whose sites differ from each other and from other patches'. Its top has tetrahedra that share an edge, which may be unusually reactive."], "binding": {"value": {"quantity": "adsorption energy, which is negative where it binds. With its sign turned it's the barrier to desorption, if none lies in the way of adsorption", "eV": {"r²SCAN+rVV10": -0.72, "HSE06-D3(BJ)": -0.78, "optB88-vdW": -0.84, "rev-vdW-DF2": -0.63, "ωB97M-V": -0.8}, "agreement": "The slab's 5 methods with dispersion agree on the sign, and span 0.21 eV, or 29% of r²SCAN+rVV10's value."}, "relaxed_poses_above_the_lowest_in_r²SCAN+rVV10_eV": "0.00, 0.00, 0.03, 0.04, 0.05, 0.11, 0.17. These are the relaxations' own energies, before any search for a lower magnetic state.", "held_by": "2 hydrogen bonds between its O and the face's H", "shortest_distances_Å": {"its O to the face's H": 1.98}, "states": {"the surface alone": {"bonded_neighbours_Å": {"H88": "N67 1.01", "H101": "N100 1.01"}, "bader_charges_e": {"H88": 0.45, "H101": 0.38}, "gap_eV": {"r²SCAN+rVV10": 3.77, "HSE06-D3(BJ)": 4.4}, "band_edges_from_the_vacuum_eV": {"r²SCAN+rVV10": {"highest_filled": -4.53, "lowest_empty": -0.76}, "HSE06-D3(BJ)": {"highest_filled": -5.15, "lowest_empty": -0.75}}, "dipole_e_Å": 0.48}, "the free molecule": {"bonded_neighbours_Å": {"Si106": "O120 1.65, C107 1.86, C111 1.87, C115 1.87", "O120": "C119 1.41, Si106 1.65"}, "bader_charges_e": {"Si106": 3.05, "O120": -1.42}, "homo_lumo_gap_eV": {"r²SCAN+rVV10": 6.26, "HSE06-D3(BJ)": 6.7}}, "the bound molecule": {"bonded_neighbours_Å": {"H88": "N67 1.02", "H101": "N100 1.01", "Si106": "O120 1.66, C115 1.86, C107 1.86, C111 1.87", "O120": "C119 1.43, Si106 1.66"}, "bader_charges_e": {"H88": 0.42, "H101": 0.41, "Si106": 3.04, "O120": -1.42, "sum over the atoms from the gas": -0.01}, "gap_eV": {"r²SCAN+rVV10": 3.76, "HSE06-D3(BJ)": 4.29}, "dipole_e_Å": 0.6}}, "vibrations": {"method": "r²SCAN+rVV10, harmonic, with imaginary wavenumbers written as negative", "moving_atoms": "C4H13OSi", "zero_point_energy_less_the_reactants_eV": 0.04, "wavenumbers_per_cm": [3262, 3114, 3101, 3099, 3099, 3094, 3091, 3086, 3048, 3015, 3010, 3009, 2985, 1489, 1481, 1470, 1464, 1456, 1451, 1447, 1446, 1437, 1272, 1266, 1259, 1190, 1171, 1135, 1075, 876, 856, 852, 789, 768, 748, 720, 689, 683, 662, 603, 334, 288, 238, 211, 203, 190, 179, 172, 155, 120, 93, 82, 73, 59, 51, 35, 28]}, "positions_Å": "N67 5.26 9.26 12.67; H88 5.07 9.07 13.66; N100 7.00 7.37 14.03; H101 6.49 8.11 14.48; Si106 4.27 9.60 16.70; C107 2.45 9.84 17.00; H108 2.28 10.67 17.70; H109 1.98 8.96 17.44; H110 1.93 10.08 16.07; C111 5.09 8.94 18.25; H112 6.16 8.78 18.09; H113 4.97 9.64 19.08; H114 4.65 7.99 18.56; C115 5.09 11.16 16.12; H116 5.05 11.94 16.89; H117 4.60 11.53 15.22; H118 6.15 11.00 15.88; C119 3.99 7.18 15.52; O120 4.50 8.51 15.46; H121 4.58 6.57 16.22; H122 4.06 6.74 14.52; H123 2.94 7.16 15.83"}, "reactions": [{"sort": "exchange of its OMe with the face's N–H", "equation": "N–H* + SiMe₃(OMe) → N–SiMe₃* + MeOH", "reacting_bonds": {"where_the_path's_search_began": "at an NH₂ bonded to one Si, with that group's own hydrogen", "bonds_to_form": ["H99–O120", "Si106–N97"], "bonds_to_break": ["N97–H99", "Si106–O120"]}, "outcome": "One saddle was found on the path.", "doubts": ["Some of these results are doubtful; see the notes after them."], "values": [{"quantity": "barrier, from the bound molecule to the highest saddle", "eV": {"r²SCAN+rVV10": 1.42, "HSE06-D3(BJ)": 1.33, "optB88-vdW": 1.35, "rev-vdW-DF2": 1.3, "ωB97M-V": 1.52}, "agreement": "The slab's 5 methods with dispersion span 0.22 eV, or 15% of r²SCAN+rVV10's value."}, {"quantity": "energy of the highest saddle, from the reactants apart", "eV": {"r²SCAN+rVV10": 0.7, "HSE06-D3(BJ)": 0.55, "optB88-vdW": 0.52, "rev-vdW-DF2": 0.66, "ωB97M-V": 0.72}, "agreement": "The slab's 5 methods with dispersion agree on the sign, and span 0.20 eV, or 29% of r²SCAN+rVV10's value."}, {"quantity": "reaction energy with all the products on the surface, from the reactants apart", "eV": {"r²SCAN+rVV10": -0.21, "HSE06-D3(BJ)": -0.41, "optB88-vdW": -0.32, "rev-vdW-DF2": -0.13, "ωB97M-V": -0.26}, "agreement": "The slab's 5 methods with dispersion agree on the sign, and span 0.28 eV, or 133% of r²SCAN+rVV10's value."}, {"quantity": "reaction energy with the by-product in the gas, from the reactants apart", "eV": {"r²SCAN+rVV10": 0.21, "HSE06-D3(BJ)": -0.02, "optB88-vdW": 0.11, "rev-vdW-DF2": 0.22, "ωB97M-V": 0.1}, "agreement": "The slab's 5 methods with dispersion lie on both sides of zero, and span 0.24 eV, or 114% of r²SCAN+rVV10's value."}, {"quantity": "desorption energy of the by-product, which includes the surface's relaxation afterwards, with no barrier searched for", "eV": {"r²SCAN+rVV10": 0.42, "HSE06-D3(BJ)": 0.39, "optB88-vdW": 0.43, "rev-vdW-DF2": 0.36, "ωB97M-V": 0.36}, "agreement": "The slab's 5 methods with dispersion agree on the sign, and span 0.07 eV, or 17% of r²SCAN+rVV10's value."}], "states": [{"state": "the path's start", "is": "a minimum", "energy_eV": 0.5, "lengths_Å": {"H99–O120": 2.09, "Si106–N97": 1.96, "N97–H99": 1.02, "Si106–O120": 1.85}, "bonded_neighbours_Å": {"N97": "H99 1.02, H98 1.02, Si63 1.84, Si106 1.96", "H99": "N97 1.02", "Si106": "O120 1.85, C115 1.90, C111 1.90, C107 1.96, N97 1.96", "O120": "C119 1.41, Si106 1.85"}, "bader_charges_e": {"N97": -1.62, "H99": 0.41, "Si106": 3.03, "O120": -1.36, "sum over the atoms from the gas": -0.03}, "gap_eV": {"r²SCAN+rVV10": 4.0, "HSE06-D3(BJ)": 4.82}, "dipole_e_Å": 0.02}, {"state": "the saddle", "is": "a saddle", "energy_eV": 0.7, "lengths_Å": {"H99–O120": 1.62, "Si106–N97": 1.86, "N97–H99": 1.05, "Si106–O120": 2.38}, "angles_deg": {"N97–H99–O120": 128, "Si106–O120–H99": 63, "H99–N97–Si106": 94, "O120–Si106–N97": 68}, "imaginary_wavenumber_per_cm": 122, "bonded_neighbours_Å": {"N97": "H98 1.02, H99 1.05, Si63 1.84, Si106 1.86", "H99": "N97 1.05", "Si106": "C115 1.86, C111 1.87, C107 1.90, N97 1.86", "O120": "C119 1.39"}, "bader_charges_e": {"N97": -1.75, "H99": 0.5, "Si106": 2.98, "O120": -1.26}, "gap_eV": {"r²SCAN+rVV10": 4.01, "HSE06-D3(BJ)": 4.8}, "dipole_e_Å": 0.05}, {"state": "the path's end", "is": "a minimum", "energy_eV": -0.21, "lengths_Å": {"H99–O120": 0.99, "Si106–N97": 1.76, "N97–H99": 1.8, "Si106–O120": 3.33}, "bonded_neighbours_Å": {"N97": "H98 1.02, Si106 1.76, Si63 1.77", "H99": "O120 0.99", "Si106": "N97 1.76, C115 1.86, C107 1.87, C111 1.87", "O120": "H99 0.99, C119 1.42"}, "bader_charges_e": {"N97": -1.95, "H99": 0.6, "Si106": 3.01, "O120": -1.18}, "gap_eV": {"r²SCAN+rVV10": 3.9, "HSE06-D3(BJ)": 4.62}, "dipole_e_Å": 0.31}, {"state": "the surface after the step", "is": "a minimum", "lengths_Å": {"Si106–N97": 1.74}, "bonded_neighbours_Å": {"N97": "H98 1.02, Si63 1.74, Si106 1.74", "Si106": "N97 1.74, C115 1.87, C107 1.87, C111 1.87"}, "bader_charges_e": {"N97": -1.97, "Si106": 3.02}, "gap_eV": {"r²SCAN+rVV10": 3.83, "HSE06-D3(BJ)": 4.49}, "band_edges_from_the_vacuum_eV": {"r²SCAN+rVV10": {"highest_filled": -4.66, "lowest_empty": -0.83}, "HSE06-D3(BJ)": {"highest_filled": -5.29, "lowest_empty": -0.8}}, "dipole_e_Å": 0.4}, {"state": "the leaving gas", "is": "a molecule of CH₄O", "lengths_Å": {"H99–O120": 0.96}, "bonded_neighbours_Å": {"H99": "O120 0.96", "O120": "H99 0.96, C119 1.42"}, "bader_charges_e": {"H99": 0.56, "O120": -1.11}, "homo_lumo_gap_eV": {"r²SCAN+rVV10": 6.42, "HSE06-D3(BJ)": 7.07}}], "vibrations_at_its_top": {"method": "r²SCAN+rVV10, harmonic, with imaginary wavenumbers written as negative", "moving_atoms": "C4H16NOSi", "zero_point_energy_less_the_reactants_eV": 0.05, "wavenumbers_per_cm": [3371, 3142, 3130, 3100, 3097, 3091, 3090, 3073, 3066, 3016, 3012, 2992, 2934, 2925, 2896, 2870, 1548, 1490, 1483, 1471, 1458, 1453, 1451, 1448, 1443, 1441, 1333, 1304, 1272, 1261, 1254, 1182, 1180, 1147, 1133, 1097, 871, 865, 857, 843, 804, 779, 775, 717, 701, 690, 682, 645, 619, 490, 386, 311, 302, 273, 265, 228, 215, 205, 189, 166, 160, 140, 134, 109, 93, 75, 74, 52, -135]}, "positions_Å": {"the saddle": "Si63 1.45 4.25 12.34; N97 1.42 5.19 13.92; H98 1.42 6.18 13.62; H99 0.51 5.02 14.41; Si106 2.43 5.12 15.48; C107 4.04 5.88 14.84; H108 4.71 6.03 15.69; H109 3.87 6.86 14.37; H110 4.55 5.24 14.12; C111 1.78 6.41 16.67; H112 1.66 5.98 17.67; H113 2.44 7.27 16.75; H114 0.78 6.75 16.38; C115 3.03 3.49 16.16; H116 4.00 3.65 16.64; H117 3.17 2.78 15.35; H118 2.35 3.04 16.89; C119 -0.42 4.10 17.00; O120 0.25 4.20 15.79; H121 -1.33 3.47 16.91; H122 -0.75 5.08 17.39; H123 0.20 3.64 17.79", "the surface after the step": "Si63 1.44 4.25 12.41; N97 1.36 4.90 14.02; H98 0.73 5.70 14.04; Si106 2.55 5.06 15.29; C107 4.06 6.04 14.80; H108 4.72 6.14 15.68; H109 3.80 7.04 14.44; H110 4.63 5.53 14.02; C111 1.70 5.95 16.70; H112 2.35 5.99 17.58; H113 1.45 6.99 16.45; H114 0.77 5.45 16.99; C115 3.19 3.41 15.92; H116 4.11 3.59 16.48; H117 3.40 2.72 15.10; H118 2.48 2.92 16.59"}, "notes_on_the_results": {"doubts": ["The path's start lies 0.50 eV above the reactants apart. No path up to it was converged, so a higher saddle may lie there."]}}], "rates": {"about": "Rates are by transition-state theory, from each named method's energies on r²SCAN+rVV10's structures, with a value for each temperature. The spread is the range of the methods' logarithms. rev-vdW-DF2 and optB88-vdW are close kin, so their agreement shows little. Gases are ideal, with their translation, rigid rotation, symmetry number and spin. Calculated vibrations are r²SCAN+rVV10's harmonic ones, of the whole molecule and of the surface's light atoms that it engages. A small imaginary one counts as real, and any under 50 cm⁻¹ is raised to that. Every site is taken to cover 0.2 nm², to match the calculated one, to ignore its neighbours and to trap each molecule that strikes it while it's empty. Desorption follows from that by detailed balance. “At once” marks a constant over kT/h, about 10¹³ s⁻¹, where this theory fails and no spread is given. A reaction's rate is how fast an unreacted site is converted for good, if that were its only reaction. A product can fall back until its by-product leaves, or until a further step uses it up, which is assumed to take a second. Only the time that a site spends unreacted is counted, so a rate can exceed that step's. The rate includes the wait for a molecule, so it can't exceed the collisions, and methods that all reach that limit may still differ on the barrier. Tunnelling, other conformers and a weakly bound molecule's free gliding are left out, so the spread isn't the whole error. These are single steps on an ideal face, and not rates of growth.", "celsius": [150, 250, 350, 450], "gas_pressure_Pa": 10, "log10_collisions_with_a_site_per_second": [4.4, 4.4, 4.3, 4.3], "the_whole_molecule": {"vibrations": "calculated", "entropy_of_adsorption_J_per_mol_K_at_250_C_and_1_bar": -177, "desorption": {"log10_prefactor_per_second_at_250_C": 17.4, "arrhenius_activation_energy_eV_at_250_C": {"r²SCAN+rVV10": 0.6, "rev-vdW-DF2": 0.52, "optB88-vdW": 0.72, "HSE06-D3(BJ)": 0.66, "ωB97M-V": 0.68}, "log10_rate_constant_per_second": {"r²SCAN+rVV10": [10.2, 11.6, 12.5, 13.1], "rev-vdW-DF2": [11.2, 12.4, "at once", "at once"], "optB88-vdW": [8.8, 10.4, 11.5, 12.3], "HSE06-D3(BJ)": [9.4, 11.0, 12.0, 12.7], "ωB97M-V": [9.2, 10.8, 11.8, 12.6], "spread": [2.4, 2.0, null, null]}}, "log10_share_of_sites_taken_if_it_did_not_react": {"r²SCAN+rVV10": [-5.8, -7.2, -8.2, -8.9], "rev-vdW-DF2": [-6.8, -8.0, -8.9, -9.4], "optB88-vdW": [-4.4, -6.1, -7.2, -8.0], "HSE06-D3(BJ)": [-5.0, -6.6, -7.7, -8.4], "ωB97M-V": [-4.8, -6.4, -7.5, -8.3], "spread": [2.4, 1.9, 1.7, 1.4]}}, "reactions": [{"equation": "N–H* + SiMe₃(OMe) → N–SiMe₃* + MeOH", "vibrations": "calculated", "over_its_transition_state_from_the_bound_molecule": {"log10_prefactor_per_second_at_250_C": 10.3, "arrhenius_activation_energy_eV_at_250_C": {"r²SCAN+rVV10": 1.37, "rev-vdW-DF2": 1.25, "optB88-vdW": 1.3, "HSE06-D3(BJ)": 1.28, "ωB97M-V": 1.47}, "log10_rate_constant_per_second": {"r²SCAN+rVV10": [-5.9, -2.8, -0.7, 0.8], "rev-vdW-DF2": [-4.5, -1.7, 0.3, 1.6], "optB88-vdW": [-5.2, -2.2, -0.2, 1.3], "HSE06-D3(BJ)": [-5.0, -2.0, -0.1, 1.4], "ωB97M-V": [-7.1, -3.8, -1.5, 0.1], "spread": [2.6, 2.1, 1.8, 1.5]}}, "log10_reverse_rate_constant_per_second": {"r²SCAN+rVV10": [1.2, 3.2, 4.5, 5.5], "rev-vdW-DF2": [2.5, 4.3, 5.4, 6.3], "optB88-vdW": [2.0, 3.9, 5.1, 6.0], "HSE06-D3(BJ)": [0.6, 2.7, 4.1, 5.1], "ωB97M-V": [0.4, 2.6, 4.0, 5.0], "spread": [2.1, 1.7, 1.4, 1.3]}, "desorption_of_its_by_product": {"log10_rate_constant_per_second": {"r²SCAN+rVV10": [12.7, "at once", "at once", "at once"], "rev-vdW-DF2": ["at once", "at once", "at once", "at once"], "optB88-vdW": [12.5, "at once", "at once", "at once"], "HSE06-D3(BJ)": ["at once", "at once", "at once", "at once"], "ωB97M-V": ["at once", "at once", "at once", "at once"]}}, "log10_chance_that_a_colliding_molecule_reacts_before_it_leaves": {"r²SCAN+rVV10": [-16.1, -14.4, -13.2, -12.3], "rev-vdW-DF2": [-15.7, -14.1, -12.9, -12.1], "optB88-vdW": [-14.0, -12.6, -11.7, -11.1], "HSE06-D3(BJ)": [-14.4, -13.0, -12.0, -11.3], "ωB97M-V": [-16.3, -14.6, -13.3, -12.5], "spread": [2.3, 2.0, 1.6, 1.4]}, "log10_rate_per_site_per_second": {"r²SCAN+rVV10": [-11.7, -10.1, -8.9, -8.1], "rev-vdW-DF2": [-11.3, -9.7, -8.6, -7.8], "optB88-vdW": [-9.6, -8.3, -7.4, -6.8], "HSE06-D3(BJ)": [-10.0, -8.7, -7.7, -7.0], "ωB97M-V": [-11.9, -10.2, -9.0, -8.2], "spread": [2.3, 1.9, 1.6, 1.4]}}]}, "run_times": ["placing of the adsorbate's starts, by geometry alone: 5 s on 4 vCPUs (AMD EPYC).", "relaxations with a learned potential, and not DFT, 2 runs (123 atoms): 1 to 50 s each on one shared H100.", "anneals by molecular dynamics, and relaxations with a learned potential, and not DFT, 2 runs (117 to 123 atoms): 33 to 42 s each on one shared H100.", "search for poses with the learned potential PET-MAD-S 1.6.0 and D3 (123 atoms): 1,210 s on 16 vCPUs (Intel Xeon).", "r²SCAN+rVV10 relaxation, with the learned potential PET-MAD choosing the steps, 12 runs (105 to 123 atoms): 36 to 95 s each on 16 vCPUs (AMD EPYC).", "r²SCAN+rVV10 single point, with a search for lower electronic states, 9 runs (105 to 123 atoms): 37 to 78 s each on 16 vCPUs (AMD EPYC).", "r²SCAN+rVV10 relaxation of a molecule in the DFT code, with the learned potential PET-MAD choosing the steps, 2 runs (6 to 18 atoms): 22 to 31 s each on 8 vCPUs (AMD EPYC).", "r²SCAN+rVV10 single point of a molecule in the DFT code, with a search for lower electronic states, 2 runs (6 to 18 atoms): 29 to 32 s each on 8 vCPUs (AMD EPYC).", "search for the step's paths with the learned potential PET-MAD and D3(BJ) (123 atoms): 12,207 s on 16 vCPUs (AMD EPYC).", "first guesses at the step's saddles with the learned potential PET-MAD and D3(BJ) (123 atoms): 663 s on 16 vCPUs (AMD EPYC).", "searches for saddles and their ends with a learned potential, and not DFT, 3 runs (123 atoms): 46 to 152 s each on one shared H100.", "turning groups about their bonds, with no energies: 2 s on 4 vCPUs (AMD EPYC).", "checks of the proposed structures with the learned potential PET-MAD and D3(BJ) (123 atoms): 313 s on 8 vCPUs (AMD EPYC).", "r²SCAN+rVV10 search for saddles and their ends in the DFT code, with the learned potential PET-MAD choosing the steps (123 atoms): 1,285 s on 16 vCPUs (AMD EPYC).", "rev-vdW-DF2 single point of a molecule in the DFT code, with a search for lower electronic states, 2 runs (6 to 18 atoms): 23 to 45 s each on 8 vCPUs (AMD EPYC).", "optB88-vdW single point of a molecule in the DFT code, with a search for lower electronic states, 2 runs (6 to 18 atoms): 23 to 34 s each on 8 vCPUs (AMD EPYC, Intel Xeon).", "HSE06-D3(BJ) single point of a molecule in the DFT code, with a search for lower electronic states, 2 runs (6 to 18 atoms): 24 to 57 s each on 8 vCPUs (AMD EPYC, Intel Xeon).", "ωB97M-V single point of a molecule in the DFT code, with a search for lower electronic states, 2 runs (6 to 18 atoms): 55 to 169 s each on 8 vCPUs (AMD EPYC, Intel Xeon).", "rev-vdW-DF2 single point, with a search for lower electronic states, 2 runs (105 to 123 atoms): 24 to 43 s each on 16 vCPUs (AMD EPYC).", "optB88-vdW single point, with a search for lower electronic states, 2 runs (105 to 123 atoms): 25 to 50 s each on 16 vCPUs (AMD EPYC).", "HSE06-D3(BJ) single point, with a search for lower electronic states, 2 runs (105 to 123 atoms): 17 to 18 s each on one H200.", "ωB97M-V single point, with a search for lower electronic states, 2 runs (105 to 123 atoms): 23 to 24 s each on one H200.", "rev-vdW-DF2 single points on 4 structures in the DFT code, with a search for lower electronic states (123 atoms): 206 s on 16 vCPUs (AMD EPYC).", "optB88-vdW single points on 4 structures in the DFT code, with a search for lower electronic states (123 atoms): 208 s on 16 vCPUs (AMD EPYC).", "HSE06-D3(BJ) single points on 4 structures in the DFT code, with a search for lower electronic states (123 atoms): 54 s on one H200.", "ωB97M-V single points on 4 structures in the DFT code, with a search for lower electronic states (123 atoms): 113 s on one H200.", "r²SCAN+rVV10 force constants by finite differences in the DFT code, 12 runs (105 to 123 atoms): 82 to 704 s each on 16 vCPUs (AMD EPYC).", "r²SCAN+rVV10 force constants by finite differences in the DFT code, 2 runs (6 to 18 atoms): 135 to 855 s each on 8 vCPUs (AMD EPYC)."]}